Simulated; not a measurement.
{"material": "amorphous Y₀.₈Zn₀.₂O₁.₄ on GaN", "family": "amorphous insulators on GaN and silicon carbide", "design": {"channel": "GaN", "host": "Y", "guest": "Zn", "share": 0.2, "nitrogen": 0}, "what": "one cell of amorphous Y₀.₈Zn₀.₂O₁.₄", "formula": "Y36Zn9O63", "method": "Quenched from the melt with the learned potential PET-MAD, which also gave the vibrations, and relaxed with its cell in r²SCAN (our DFT code). The gap with vibrations is from one snapshot, so its difference from the gap at rest is noisy. A gap is at Γ. It passes over one filled level for every 20 anions, and up to as many empty ones that are spread over fewer than ten atoms. The optical permittivity is from r²SCAN in VASP.", "check_against_measurements": {"summary": "Barriers for holes were compared with 18 photoemission values from three groups, mostly of simple oxides on GaN. A change of insulator within one group's values was 0.63 eV off, against 1.03 eV for predicting no change, but among the metal oxides alone it was hardly better than predicting no change. Barriers for electrons failed the same check (1.6 eV off, no better than no change), and oxynitrides, the interface's own dipole and the other properties are unchecked.", "properties": {"barrier for holes": {"bar": "missed, with an error in a change of 0.63 eV, where 0.5 was allowed and predicting no change gives 1.03", "least_change_taken_as_resolved": "0.65 eV"}}, "failed": {"barrier for electrons": "an error in a change of 1.63 eV, against a bar of 0.50 and 1.60 for predicting no change"}}, "known_limit": "Against 12 measured cases on GaN and SiC, ten of this method's conduction edges were within about 0.8 eV, as often high as low. MgO's was about 3 eV too low, and that of an oxide of Al and Ti 1.5 eV too high. So a change in the barrier for electrons between insulators was no better than predicting none.", "caveats": ["By our own rule, a cell is partly crystallised if its cations' strongest Bragg peak is over half a perfect crystal's. Glassy ones have 0.15 to 0.4 of it, and some lie between.", "The hybrid's gaps of these glasses can miss those of real films by about 2 eV either way. Silica's is 9.9 eV against a measured 8.9 (Afanas'ev and Stesmans, 2000), and MgO's barriers on GaN are 2.3 eV for holes and 0.1 for electrons, against a measured 1.2 and 2.8 (Supardan and colleagues, 2019)."], "quench_ps": 13.8, "partly_crystallised": false, "density_g_cm3": 5.085, "optical_permittivity_zz": 3.834, "gap_ev": {"r2scan": 3.714, "hse06": 4.767, "dielectric_dependent_pbe0": 5.597, "dielectric_dependent_pbe0_with_vibrations": 5.375}, "cations": {"Y": {"anions_around": 6.111, "median_bond_angstrom": 2.284}, "Zn": {"anions_around": 4.111, "median_bond_angstrom": 2.0}}, "largest_force_left_ev_angstrom": 0.015, "structure_from_learned_potential": {"lattice_angstrom": [[11.629, 0.0, 0.0], [0.0, 11.629, 0.0], [0.0, 0.0, 11.629]], "sites_fractional": [["Y", 0.0677, 0.3115, 0.5206], ["O", 0.5524, 0.6524, 0.2997], ["O", 0.2624, 0.5283, 0.1467], ["Y", 0.6088, 0.8268, 0.3763], ["Y", 0.2854, 0.859, 0.4382], ["Y", 0.669, 0.3612, 0.8292], ["O", 0.223, 0.9637, 0.291], ["Y", 0.1338, 0.6592, 0.0605], ["Y", 0.3511, 0.3317, 0.2046], ["O", 0.8136, 0.1281, 0.327], ["Y", 0.9081, 0.7629, 0.28], ["O", 0.2704, 0.6736, 0.3821], ["Zn", 0.0526, 0.8675, 0.7033], ["Y", 0.3679, 0.0067, 0.6941], ["Y", 0.3858, 0.2055, 0.4711], ["Y", 0.6234, 0.0501, 0.9272], ["Y", 0.8614, 0.212, 0.9977], ["Zn", 0.5766, 0.8329, 0.684], ["Y", 0.8847, 0.5028, 0.0636], ["O", 0.3008, 0.0443, 0.518], ["O", 0.4316, 0.1852, 0.652], ["O", 0.9022, 0.9383, 0.639], ["O", 0.7159, 0.466, 0.4473], ["Y", 0.8916, 0.0137, 0.4599], ["O", 0.0434, 0.3974, 0.6861], ["O", 0.0184, 0.945, 0.8487], ["Y", 0.0955, 0.5528, 0.7751], ["O", 0.4266, 0.8486, 0.3091], ["O", 0.018, 0.5687, 0.9463], ["O", 0.2118, 0.0491, 0.0505], ["O", 0.2629, 0.6441, 0.9002], ["O", 0.27, 0.1203, 0.8241], ["O", 0.6349, 0.7274, 0.5653], ["O", 0.4074, 0.1656, 0.2733], ["Y", 0.3796, 0.8129, 0.9557], ["O", 0.0232, 0.2114, 0.8873], ["O", 0.12, 0.8717, 0.5467], ["O", 0.0497, 0.1371, 0.4203], ["O", 0.9523, 0.9342, 0.2876], ["Y", 0.3715, 0.49, 0.9706], ["O", 0.9978, 0.7936, 0.0917], ["Zn", 0.3883, 0.164, 0.9368], ["O", 0.9759, 0.1011, 0.1162], ["Zn", 0.1752, 0.9928, 0.8902], ["Y", 0.416, 0.3672, 0.7112], ["Zn", 0.1373, 0.0468, 0.5242], ["O", 0.1952, 0.6209, 0.6207], ["Zn", 0.0713, 0.6969, 0.5431], ["O", 0.162, 0.2961, 0.2247], ["Y", 0.6399, 0.6468, 0.8596], ["O", 0.4118, 0.4071, 0.3732], ["O", 0.6076, 0.3434, 0.6466], ["Y", 0.7409, 0.2673, 0.4449], ["O", 0.6951, 0.152, 0.0766], ["O", 0.7827, 0.8639, 0.4424], ["Y", 0.6197, 0.5342, 0.592], ["O", 0.4031, 0.8379, 0.5937], ["O", 0.9607, 0.3325, 0.1086], ["O", 0.4539, 0.9937, 0.0033], ["O", 0.7232, 0.5318, 0.7431], ["O", 0.5075, 0.4226, 0.1269], ["O", 0.7548, 0.3774, 0.9951], ["Y", 0.8966, 0.5106, 0.3676], ["O", 0.5336, 0.2195, 0.8689], ["O", 0.9324, 0.6735, 0.4562], ["O", 0.7383, 0.808, 0.2205], ["O", 0.3132, 0.2916, 0.022], ["O", 0.0736, 0.1484, 0.6465], ["Y", 0.2821, 0.5121, 0.4817], ["Y", 0.5865, 0.4645, 0.3047], ["Y", 0.1586, 0.2652, 0.7663], ["Y", 0.9184, 0.0964, 0.7392], ["O", 0.6491, 0.2927, 0.2754], ["O", 0.914, 0.3344, 0.4063], ["Y", 0.879, 0.8149, 0.9233], ["Y", 0.3729, 0.6823, 0.2283], ["O", 0.5756, 0.16, 0.4704], ["Y", 0.3435, 0.7005, 0.7068], ["O", 0.9896, 0.7081, 0.7095], ["Y", 0.9762, 0.2154, 0.2692], ["O", 0.7737, 0.6579, 0.9934], ["O", 0.2653, 0.4164, 0.8187], ["O", 0.2743, 0.8751, 0.8068], ["Y", 0.6195, 0.1497, 0.6569], ["Zn", 0.5797, 0.1425, 0.2999], ["O", 0.5977, 0.9887, 0.2551], ["Y", 0.8233, 0.7678, 0.6101], ["O", 0.516, 0.4761, 0.8523], ["O", 0.4279, 0.5374, 0.616], ["Zn", 0.6344, 0.3085, 0.1032], ["O", 0.7622, 0.1735, 0.8259], ["O", 0.0054, 0.5772, 0.2086], ["O", 0.4931, 0.7507, 0.8104], ["O", 0.5609, 0.9899, 0.7389], ["Y", 0.1344, 0.2213, 0.0474], ["O", 0.7671, 0.5407, 0.2206], ["O", 0.2655, 0.7975, 0.1094], ["O", 0.8051, 0.1498, 0.5818], ["Y", 0.6548, 0.6707, 0.1374], ["Y", 0.0965, 0.9462, 0.1598], ["Y", 0.3832, 0.994, 0.1939], ["O", 0.7748, 0.9495, 0.9933], ["O", 0.1064, 0.4669, 0.4131], ["O", 0.4881, 0.6753, 0.0457], ["Zn", 0.1297, 0.4656, 0.2463], ["O", 0.7439, 0.7894, 0.785], ["O", 0.262, 0.3286, 0.5685], ["Y", 0.7741, 0.0006, 0.1833]]}, "structure_after_r2scan": {"lattice_angstrom": [[11.447, 0.097, -0.086], [0.097, 11.619, 0.009], [-0.086, 0.009, 11.78]], "sites_fractional": [["Y", 0.0704, 0.3125, 0.5241], ["O", 0.5522, 0.6541, 0.293], ["O", 0.2628, 0.5277, 0.1456], ["Y", 0.6066, 0.8273, 0.3791], ["Y", 0.2853, 0.8643, 0.4333], ["Y", 0.669, 0.3575, 0.8293], ["O", 0.2226, 0.967, 0.286], ["Y", 0.1347, 0.654, 0.0554], ["Y", 0.3558, 0.3344, 0.2031], ["O", 0.8145, 0.127, 0.3282], ["Y", 0.9206, 0.7526, 0.2658], ["O", 0.2674, 0.6788, 0.3792], ["Zn", 0.0683, 0.8648, 0.7137], ["Y", 0.3663, 0.0089, 0.6926], ["Y", 0.3841, 0.2049, 0.4675], ["Y", 0.6229, 0.0459, 0.925], ["Y", 0.8612, 0.2076, 1.0], ["Zn", 0.5729, 0.8311, 0.6806], ["Y", 0.8832, 0.4993, 0.0635], ["O", 0.3032, 0.0448, 0.5157], ["O", 0.4305, 0.1843, 0.6489], ["O", 0.9168, 0.9397, 0.6393], ["O", 0.717, 0.4657, 0.446], ["Y", 0.8927, 0.0115, 0.4612], ["O", 0.0419, 0.3969, 0.6872], ["O", 0.015, 0.946, 0.8549], ["Y", 0.0954, 0.553, 0.7741], ["O", 0.4255, 0.849, 0.3064], ["O", 0.0176, 0.5611, 0.9447], ["O", 0.2118, 0.049, 0.0509], ["O", 0.2598, 0.6448, 0.8996], ["O", 0.2716, 0.1187, 0.825], ["O", 0.6367, 0.719, 0.5686], ["O", 0.4056, 0.1658, 0.272], ["Y", 0.373, 0.8104, 0.9512], ["O", 0.024, 0.2105, 0.8936], ["O", 0.1285, 0.8709, 0.5516], ["O", 0.0515, 0.1382, 0.4279], ["O", 0.9529, 0.9262, 0.2908], ["Y", 0.3735, 0.4878, 0.9681], ["O", 0.9972, 0.7901, 0.0888], ["Zn", 0.3885, 0.1651, 0.9379], ["O", 0.9733, 0.0977, 0.1212], ["Zn", 0.1726, 0.9991, 0.8924], ["Y", 0.4143, 0.3676, 0.7055], ["Zn", 0.1375, 0.0457, 0.5349], ["O", 0.1929, 0.6173, 0.6182], ["Zn", 0.0696, 0.7046, 0.5434], ["O", 0.1657, 0.2957, 0.2301], ["Y", 0.6401, 0.6443, 0.8583], ["O", 0.4133, 0.4161, 0.3658], ["O", 0.6086, 0.3403, 0.6476], ["Y", 0.7418, 0.2672, 0.4451], ["O", 0.694, 0.1478, 0.0751], ["O", 0.7539, 0.8929, 0.4718], ["Y", 0.623, 0.5303, 0.5931], ["O", 0.4063, 0.8387, 0.5908], ["O", 0.962, 0.3286, 0.1113], ["O", 0.452, 0.9907, 0.9994], ["O", 0.7251, 0.526, 0.7471], ["O", 0.5083, 0.4222, 0.1214], ["O", 0.7539, 0.3743, 0.9953], ["Y", 0.8971, 0.5122, 0.3701], ["O", 0.532, 0.2197, 0.8695], ["O", 0.9288, 0.6832, 0.4512], ["O", 0.7427, 0.8067, 0.2364], ["O", 0.3088, 0.2935, 0.021], ["O", 0.0811, 0.152, 0.653], ["Y", 0.2819, 0.5157, 0.4773], ["Y", 0.5913, 0.4685, 0.2995], ["Y", 0.1562, 0.2677, 0.7768], ["Y", 0.922, 0.0956, 0.7385], ["O", 0.6487, 0.2926, 0.274], ["O", 0.9154, 0.3346, 0.4051], ["Y", 0.8786, 0.8132, 0.9226], ["Y", 0.3704, 0.6839, 0.2267], ["O", 0.5757, 0.1624, 0.4687], ["Y", 0.342, 0.7022, 0.6993], ["O", 0.9913, 0.7112, 0.7106], ["Y", 0.9783, 0.2125, 0.2742], ["O", 0.7732, 0.6574, 0.9947], ["O", 0.2662, 0.419, 0.8149], ["O", 0.2605, 0.8743, 0.7975], ["Y", 0.6216, 0.1459, 0.6531], ["Zn", 0.5805, 0.1426, 0.3001], ["O", 0.5942, 0.9885, 0.2521], ["Y", 0.8218, 0.7765, 0.6137], ["O", 0.5157, 0.4766, 0.8499], ["O", 0.4285, 0.5388, 0.6133], ["Zn", 0.6344, 0.3047, 0.1029], ["O", 0.7632, 0.1656, 0.828], ["O", 0.0068, 0.5759, 0.2059], ["O", 0.4894, 0.7503, 0.8088], ["O", 0.5601, 0.9892, 0.7388], ["Y", 0.1334, 0.223, 0.0554], ["O", 0.7685, 0.5442, 0.219], ["O", 0.2611, 0.7976, 0.1056], ["O", 0.8101, 0.1523, 0.5829], ["Y", 0.6555, 0.6812, 0.1365], ["Y", 0.0964, 0.9437, 0.1561], ["Y", 0.3851, 0.9951, 0.1898], ["O", 0.7666, 0.9364, 0.0021], ["O", 0.1025, 0.4699, 0.4125], ["O", 0.4865, 0.6791, 0.0443], ["Zn", 0.1305, 0.4634, 0.2474], ["O", 0.7429, 0.79, 0.7852], ["O", 0.2664, 0.3343, 0.5611], ["Y", 0.7735, 0.9975, 0.1865]]}, "run_times": ["r²SCAN and HSE06 on the channel's crystal in our DFT code (4 atoms): 11 s on 16 vCPUs (Intel Xeon).", "melt, quench and vibrations of the glass with PET-MAD, 6 runs (108 atoms): 1,676 to 2,705 s each on 4 vCPUs (AMD EPYC).", "r²SCAN relaxation of the glass in our DFT code, 6 runs (108 atoms): 111 to 340 s each on 16 vCPUs (Intel Xeon).", "levels of the glass in our DFT code, once with HSE06 and twice with dielectric-dependent PBE0, 6 runs (108 atoms): 413 to 805 s each on 16 vCPUs (Intel Xeon).", "melt and quench of the insulator on the channel with PET-MAD, 10 runs (285 atoms): 758 to 1,518 s each on 16 vCPUs (AMD EPYC, Intel Xeon).", "r²SCAN relaxation of the stack in our DFT code, 10 runs (375 atoms): 410 to 1,072 s each on 16 vCPUs (Intel Xeon)."]}